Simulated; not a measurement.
{"formula": "Pd6Cu3In", "space_group": "P2_1/m", "property": "relaxed structure and formation energy", "method": {"name": "r²SCAN", "program": "dft", "known_error": "On alloys and other crystals with few anions or none in our tests, it missed measured formation enthalpies by 0.05 eV per atom and volumes by 1.5% on average. Its competing phases and elements may have used any of our builds. Put on one zero, their energies agreed within 0.13 meV per atom in nine of ten, but about one magnetic run in fifty ended in another state."}, "notes": ["A learned potential took the relaxation's first steps, and DFT finished it. No distortion of lower symmetry was looked for, except any that an order of spins or orbitals brings, so the crystal may be unstable against one.", "The hull is built from a list of measured and predicted phases of these elements, in the same method. Most of those were relaxed by a learned potential and then loosely by DFT, which in a few left the potential's cell as it was.", "In our tests the cohesive energies of 22 transition metals missed by 0.4 eV per atom on average, and a compound carries its elements' errors in proportion.", "The states at the Fermi level are averaged over about 0.1 eV.", "A label such as Pd1 counts that element's sites, in the structure's order.", "The formation energy is relative to fcc Pd (ferromagnetic in r²SCAN, unlike the real metal; the moments lower that metal by about 10 meV per Pd atom), fcc Cu and tetragonal In.", "Our list of phases has no other structure of this formula, so none was compared."], "structure": {"cell": {"a": 7.612, "b": 4.266, "c": 9.121, "beta": 103.45}, "sites": [["Pd", "2e", 0.0406, 0.25, 0.3969], ["Pd", "2e", 0.2393, 0.25, 0.9791], ["Pd", "2e", 0.3436, 0.25, 0.2907], ["Pd", "2e", 0.4373, 0.25, 0.5876], ["Pd", "2e", 0.6707, 0.25, 0.2091], ["Pd", "2e", 0.8769, 0.25, 0.8032], ["Cu", "2e", 0.1479, 0.25, 0.684], ["Cu", "2e", 0.7541, 0.25, 0.5104], ["Cu", "2e", 0.9582, 0.25, 0.0985], ["In", "2e", 0.5614, 0.25, 0.886]], "relaxed_in": "r²SCAN", "before_relaxation": {"source": "a calculated one from the Alexandria database", "space_group": "P2_1/m", "cell": {"a": 7.694, "b": 4.325, "c": 9.238, "beta": 103.56}, "sites": [["Pd", "2e", 0.0409, 0.25, 0.3963], ["Pd", "2e", 0.2402, 0.25, 0.9786], ["Pd", "2e", 0.343, 0.25, 0.2904], ["Pd", "2e", 0.4388, 0.25, 0.5871], ["Pd", "2e", 0.6697, 0.25, 0.2087], ["Pd", "2e", 0.877, 0.25, 0.8023], ["Cu", "2e", 0.1488, 0.25, 0.6835], ["Cu", "2e", 0.7542, 0.25, 0.5095], ["Cu", "2e", 0.9586, 0.25, 0.098], ["In", "2e", 0.5621, 0.25, 0.8857]]}}, "values": {"formation_energy_eV_per_atom": -0.238, "energy_above_hull_meV_per_atom": 38, "cohesive_energy_eV_per_atom": 4.11, "band_gap_eV": 0.0, "states_at_fermi_level_per_eV_per_atom": 0.3, "unenhanced_sommerfeld_coefficient_mJ_per_K2_per_mol_of_atoms": 0.7, "density_g_per_cm3": 10.88, "volume_Å3_per_atom": 14.4, "magnetic_order": "none", "dimensions_of_bonding": 3, "is_polar": false, "nearest_neighbours_Å": {"Pd–Cu": 2.53, "Pd–Pd": 2.63, "Pd–In": 2.67}, "neighbours": {"Pd1": "7 Cu at 2.55 to 2.66 Å and 6 Pd at 2.70 to 3.00 Å", "Pd2": "4 Cu (2 at 2.61 and 2 at 2.62 Å), 3 In (2 at 2.74 and 1 at 2.78 Å) and 4 Pd (1 at 2.77, 1 at 2.85 and 2 at 2.92 Å)", "Pd3": "8 Pd at 2.63 to 2.78 Å, 2 In at 2.87 Å and 3 Cu (2 at 3.00 and 1 at 3.05 Å)", "Pd4": "4 Cu (1 at 2.55, 2 at 2.62 and 1 at 2.66 Å), 8 Pd at 2.63 to 3.11 Å and 1 In at 2.67 Å", "Pd5": "4 Cu (2 at 2.60, 1 at 2.61 and 1 at 2.67 Å), 6 Pd at 2.76 to 3.06 Å and 3 In (2 at 2.78 and 1 at 2.87 Å)", "Pd6": "5 Cu (2 at 2.53, 1 at 2.55 and 2 at 2.62 Å), 1 In at 2.68 Å and 5 Pd (2 at 2.73, 1 at 2.85 and 2 at 2.97 Å)", "Cu1": "8 Pd at 2.55 to 2.62 Å and 3 Cu (2 at 2.98 and 1 at 3.05 Å)", "Cu2": "10 Pd (8 at 2.62 to 2.67 and 2 at 3.00 Å) and 3 Cu (2 at 2.98 and 1 at 3.05 Å)", "Cu3": "9 Pd (8 at 2.53 to 2.65 and 1 at 3.05 Å) and 2 Cu at 2.95 Å", "In": "10 Pd at 2.67 to 2.87 Å, 2 Cu at 3.19 and 3.26 Å and 2 In at 3.26 Å"}, "lowest_mixture_of_other_formulas": [{"formula": "PdCu", "space_group": "Pm-3m", "share_of_atoms": 0.6, "formation_energy_eV_per_atom": -0.124, "structure_is_from": "the Materials Project"}, {"formula": "Pd3In", "space_group": "I4/mmm", "share_of_atoms": 0.4, "formation_energy_eV_per_atom": -0.503, "structure_is_from": "the Materials Project"}], "energy_above_that_mixture_meV_per_atom": 38}, "notes_on_the_results": {"notes": ["The relaxed crystal is itself among the listed phases, one from Alexandria.", "No lower state came from starting with parallel or opposed spins.", "Its electrons could fill whole bands, but these overlap the next by at least 0.70 eV."]}, "run_times": {"relaxation_and_ground_state": ["The learned potential PET-MAD, first guess at the structure, which DFT may not use (20 atoms): 15 s on 4 vCPUs (Intel Xeon).", "r²SCAN single point, 9 runs: from 24 s (20 atoms, 36 k-points, spin-polarised) to 5.0 min (40 atoms, 60 k-points, spin-polarised, light settings) on 4 vCPUs, summing to 22 min.", "r²SCAN single point, 3 runs (20 atoms): from 12 s (120 k-points, light settings) to 22 s (320 k-points) on 16 vCPUs (AMD EPYC), summing to 49 s.", "r²SCAN relaxation (20 atoms, 140 k-points, 5 steps): 4 s on one H100 GPU.", "r²SCAN single point with band energies (20 atoms, 160 k-points, bands at 234 k-points): 2.0 min on 4 vCPUs (AMD EPYC 9R45).", "Together these used 1.8 vCPU-hours and 4 s of an H100."]}}